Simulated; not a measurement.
{"formula": "Li4CoHfO6", "space_group": "C2", "property": "band gap", "method": {"name": "HSE06, without phonons or spin–orbit coupling, but for the values that name the coupling", "program": "dft", "known_error": "In our tests on 44 magnetic insulators of 3d metals, HSE06 missed the measured gap, mostly an edge of absorption, by 0.7 eV on average, and was usually too wide."}, "notes": ["Whether the gap is direct is judged in the zone of the magnetic cell, which is twice as large as the crystal's primitive cell and folds its bands.", "Excitations within a partly filled d shell can absorb light far below this gap.", "That is with the moments along c, and is only an estimate, since a magnet's band edges may be other states in the two methods.", "The remaining notes are on the crystal's structure and ground state.", "r²SCAN+U can choose the wrong magnetic order, or give one to a crystal that really has none."], "values": {"band_gap_eV": 3.13, "gap_type": "indirect", "least_direct_gap_eV": 3.19, "band_gap_with_spin_orbit_eV": 3.11, "sizes_of_the_largest_moments_within_atomic_spheres_μB": {"Co": 1.07}}, "structure": {"cell": {"a": 5.087, "b": 8.913, "c": 5.058, "beta": 108.3}, "sites": [["Li", "2a", 0, 0, 0], ["Li", "2a", 0, 0.3217, 0], ["Li", "2a", 0, 0.7044, 0], ["Li", "2b", 0, 0.1734, 0.5], ["Co", "2b", 0, 0.8397, 0.5], ["Hf", "2b", 0, 0.5081, 0.5], ["O", "4c", 0.2208, 0.6844, 0.7324], ["O", "4c", 0.235, 0.8438, 0.2736], ["O", "4c", 0.2291, 0.9882, 0.7297]], "relaxed_in": "r²SCAN+U (U = 2.3 eV on Co)", "starting_structure": "a calculated one from the Open Quantum Materials Database"}, "ground_state": {"method": "r²SCAN+U", "program": "dft", "energy_above_hull_meV_per_atom": 42, "band_gap_eV": 1.93, "band_gap_with_spin_orbit_eV": 1.91, "magnetic_order": "antiferromagnetic"}, "notes_on_the_results": {"notes": ["The gap with spin–orbit coupling is HSE06's, less the 0.02 eV that the coupling takes from the gap in r²SCAN+U on this structure."]}, "run_times": {"this_property": ["HSE06 single point with band energies (24 atoms, 32 k-points, bands at 7 k-points, spin-polarised): 2.2 min on 16 vCPUs (Intel Xeon)."]}}